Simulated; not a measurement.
{"formula": "Cu2ZrTe3", "space_group": "C2/m", "property": "point defect", "of": {"defect": "F on Te's site", "site": ["Te", "4i", 0.4154, 0, 0.6372]}, "method": {"name": "r²SCAN+rVV10 supercell at one k-point, searched from several starting structures in PBEsol, corrected for its size, and set against HSE06's band edges", "program": "VASP 6.6.1, with our DFT code for the band edges and the permittivity, and pydefect 0.10.1 for the correction", "known_error": "Twenty donors' levels were 0.15 eV from measured ones on average, but the seven deeper than 0.1 eV were 0.4 off and the worst 1.4; formation energies were 0.5 eV off for Schottky and Frenkel pairs, nearly all in halides, and a like calculation of neutral oxygen vacancies was 0.8 eV off; those tests had no host whose gap r²SCAN closes."}, "notes": ["F₂ is taken as no richer than at 1000 K and 1 bar, and all else is at 0 K.", "The remaining notes are on the crystal's structure and ground state.", "r²SCAN+rVV10 puts Cu's and Ag's filled d levels too high, so such a compound's gap is typically 0.6 to 1.1 eV too narrow, and can close."], "caution": "Some of these results are doubtful; see the notes after them.", "values": {"host_band_gap_eV": 0.3, "stable_charges": [1, 0], "transition_levels": [{"charges": "+1/0", "above_valence_band_eV": 0.24, "below_conduction_band_eV": 0.06, "kind": "shallow donor"}], "formation_energy_with_fermi_level_at_valence_band_top_eV": {"+1": 1.8, "0": 2.04}, "formation_energy_with_fermi_level_in_mid_gap_eV": 1.95, "growth_for_these_energies": {"favours_the_defect": "most", "chemical_potentials_from_elements_at_0_K_eV": {"F": -4.52, "Te": -0.4}, "in_equilibrium_with": ["elemental Cu", "solid ZrTe₂ from the Materials Project", "solid ZrF₄ from the Materials Project"]}}, "structure": {"cell": {"a": 20.375, "b": 4.062, "c": 7.289, "beta": 98.83}, "sites": [["Cu", "4i", 0.0487, 0, 0.1482], ["Cu", "4i", 0.2857, 0, 0.576], ["Zr", "4i", 0.3539, 0, 0.9493], ["Te", "4i", 0.079, 0, 0.8171], ["Te", "4i", 0.2499, 0, 0.2204], ["Te", "4i", 0.4154, 0, 0.6372]], "relaxed_in": "r²SCAN+rVV10", "starting_structure": "a calculated one from the Materials Project"}, "ground_state": {"method": "r²SCAN+rVV10", "program": "our DFT code", "energy_above_hull_meV_per_atom": 0, "magnetic_order": "none"}, "notes_on_the_results": {"notes": ["Charges from +1 to −1 were calculated, in a supercell of 48 atoms whose images lie 10.9 Å apart. There, at one mean-value k-point, away from Γ, VASP relaxed 13 defect structures with PBEsol, and then, with r²SCAN+rVV10, the best at each charge that the defect held. A relaxation stops, often at its first step in the second functional, once it is predicted to gain under 4 meV more in the first or 8 meV in the second, and that gain is counted. One that runs out of steps may have up to 50 meV left. The size correction (after Kumagai and Oba) uses a static permittivity of 11 to 21 by axis, from our DFT code's perturbation theory with r²SCAN. That functional gives this crystal next to no gap, so the permittivity is a rough one, from a coarse k-mesh that avoids the points of high symmetry, and with the response to a field in HSE06. Of three sites it is on the one that is lowest at a charge of +1, by 0.18 and 1.02 eV in PBEsol. Its other charges were started only there, and on another site its levels may differ.", "Aligned by the mean electrostatic potential, HSE06's valence-band top lies 0.29 eV below r²SCAN+rVV10's, and its conduction-band bottom 0.02 eV above r²SCAN+rVV10's, whose bands overlap by 0.01 eV with the supercell's settings. Since its bands meet or nearly do, r²SCAN+rVV10's edges needn't be the same states as HSE06's, so whatever rests on them is rough. Spin–orbit coupling is left out, and may narrow that gap by up to a few tenths of an eV. Unless it is said below, a deep level stays put while those edges move, so its depth changes by that edge's shift.", "The level (+1/0) is shallow: no deeper state of its electron was found by a search that began in PBEsol, and a hydrogen-like model with a calculated band mass of 0.94 free-electron masses binds it by roughly 0.06 eV.", "At a charge of +1, it has 1 Zr at 1.92 Å, where Te had 3 Cu at 2.60 Å and 1 Zr at 2.76 Å (of which 3 Cu are now 2.90 to 3.01 Å away), and lies 0.7 Å off the site.", "At a charge of −1 the extra electrons spread widely from each of the search's usual starting structures that settled in PBEsol, whose conduction band lies too low. A DX centre isn't ruled out.", "With the Fermi level at the valence-band top, the formation energy is 3.08 eV at a charge of −1. By these runs that charge is never stable, and in a larger cell the defect may not keep it.", "With so narrow a gap in r²SCAN the bands are far from parabolic, so the band mass is rough, and so is a shallow level's depth. Only the nearest neighbours are listed, so longer bonds may be left out."]}, "run_times": {"this_property": ["Our DFT code, r²SCAN single point (12 atoms, 36 k-points): 10 s on 4 vCPUs (AMD EPYC).", "Our DFT code, r²SCAN single point (12 atoms, 360 k-points): 16 s on 16 vCPUs (AMD EPYC).", "Our DFT code, r²SCAN single point with band energies, 3 runs (12 atoms, 160 k-points): from 10 s (bands at 21 k-points) to 22 s (bands at 233 k-points) on 16 vCPUs (AMD EPYC), summing to 43 s.", "Our DFT code, r²SCAN single point with band energies (12 atoms, 80 k-points, bands at 4 k-points): 20 s on 4 vCPUs (AMD EPYC).", "Our DFT code, HSE06 single point with band energies, 4 runs (12 atoms, 64 k-points): from 6.2 min (bands at 3 k-points) to 8.2 min (bands at 11 k-points) on 16 vCPUs (AMD EPYC), summing to 30 min.", "Our DFT code, HSE06 single point (12 atoms, 64 k-points): 3.6 min on 16 vCPUs (AMD EPYC).", "Our DFT code, r²SCAN DFPT permittivity and Born charges with their ground state, stopped by an error (12 atoms, 36 k-points): 4.5 min on 16 vCPUs (AMD EPYC).", "Our DFT code, HSE06 DFPT permittivity and Born charges with their ground state (12 atoms, 36 k-points): 46 min on 32 vCPUs (AMD EPYC).", "Our DFT code, r²SCAN DFPT Γ-point phonons with their ground state (12 atoms, 36 k-points): 19 min on 16 vCPUs (AMD EPYC).", "pydefect, finite-size charge corrections, 12 runs: 3 to 4 s each on 4 vCPUs (AMD EPYC), summing to 37 s.", "Its runs, timed or not, include those on the perfect crystal, and any on an element, but not those behind its hull of competing phases."]}}